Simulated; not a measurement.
{"formula": "La2FeAuC", "space_group": "P4/mmm", "property": "magnetocrystalline anisotropy and orbital moments", "method": {"name": "r²SCAN with spin–orbit coupling, in the projected form, by second variation, summed by tetrahedra", "program": "dft", "known_error": "On 20 ferromagnetic metals in our tests, given their measured structures and orders, it had the measured easy direction for 16 and the anisotropy constant within a factor of two for 10, but another order can reverse its sign. r²SCAN has no unique form for spins that can tilt. On 60 random magnets with small cells, in the DFT code but with smearing, older PAW data and coarser k-meshes, the spin–orbit part in its multicollinear form, which we trust less, differed from the projected form's by a median of 21%, and had the other sign for 6. In the projected form, second variation came within 10% of self-consistent runs for 56 of the 58 of those that had both."}, "notes": ["In the calculated order, spins are opposed in all of the Fe–Fe pairs at 3.78 Å and in none at 5.36 Å. The real crystal's pattern can be another.", "With so heavy an element, second variation can be a third off a self-consistent result.", "The anisotropy is for 0 K, and includes the dipolar energy. We haven't tested the orbital moments against measurements.", "The remaining notes are on the crystal's structure and ground state.", "r²SCAN puts the magnetic metals Cr, Fe and Co too low in energy beside many of their compounds, so one that has been made can seem unstable, most of all where that element is among its competing phases.", "r²SCAN can give a metal moments that are too large, or that the real one lacks, and can choose the wrong order."], "structure": {"cell": {"a": 5.359, "c": 3.776}, "sites": [["La", "2e", 0, 0.5, 0.5], ["Fe", "1a", 0, 0, 0], ["Au", "1c", 0.5, 0.5, 0], ["C", "1b", 0, 0, 0.5]], "relaxed_in": "r²SCAN", "starting_structure": "a calculated one from the Alexandria database"}, "values": {"anisotropy_constant_MJ_per_m3": 3.66, "anisotropy_energy_meV_per_magnetic_atom": 2.5, "easy_axis": "c", "direction_is_clear_of_the_k_point_error": true, "orbital_moments_μB": {"spins along c": {"Fe": 0.055, "Au": -0.011}, "spins along a": {"Fe": 0.032, "Au": -0.004}}}, "ground_state": {"method": "r²SCAN", "program": "dft", "energy_above_hull_meV_per_atom": 55, "magnetic_order": "antiferromagnetic"}, "notes_on_the_results": {"notes": ["Spin–orbit coupling is added to the collinear state by second variation. In r²SCAN the spin moments within atomic spheres are Fe ±2.10, Au ±0.03 μB.", "The easy axis is c. Spins at right angles to it, along a, cost 2.48 meV per magnetic atom more, so K = 3.66 MJ/m³, to within about 0.60 from the k-points and how they are summed.", "In meV per magnetic atom, the energy along a less that along c is made of +1.68 from spin–orbit coupling in second variation with smearing, +0.81 from removing the smearing and −0.01 from the dipolar fields between the atoms (without a sample's shape). Half the change in each element's spin–orbit energy is La −0.30, Fe −0.10, Au +1.76, C +0.00. That splits what two elements cause together equally between them, and would add up to the first part if second order were exact.", "Orbital moments are means over a site's atoms, projected on orthogonalised (Löwdin) atomic orbitals, in second variation, and positive where parallel to the atom's spin.", "The dipolar part is summed over the spin density of the run without spin–orbit coupling. It leaves out each atom's field on itself, taking an atom to be all the points that lie nearest to it. With touching spheres as the atoms, it would be −0.02 meV per magnetic atom, in place of −0.01.", "In its projected form, r²SCAN sees the spin density only along the direction that is being tested, so a tilt of the spins away from that direction has no exchange field.", "The finest k-mesh has 6,615 points. The directions' energies are summed on it by tetrahedra, which have no smearing but converge more slowly with the k-mesh. The density, the spin and orbital moments and the elements' shares have a Gaussian smearing of 0.1 eV. The PAW data and the cutoff, of 561 eV, are the defaults of the DFT code."]}, "run_times": {"this_property": ["r²SCAN single point (10 atoms, 245 k-points, spin-polarised): 39 s on 4 vCPUs (Intel Xeon).", "NumPy and SciPy, dipolar sum over the spin density: 8 s on 4 vCPUs (Intel Xeon).", "r²SCAN single point with force-theorem magnetic anisotropy, continued from the converged state, 2 runs (10 atoms, 245 k-points, spin-polarised): 10 min (1,960-point k-mesh for the non-self-consistent bands) and 19 min (6,615-point k-mesh for the non-self-consistent bands) on 4 vCPUs (Intel Xeon).", "Together these used 2.0 vCPU-hours."]}}